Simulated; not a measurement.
{"formula": "MgGaAlTeSe3", "space_group": "P1", "property": "Seebeck coefficient against doping and temperature", "of": {"carriers": "holes"}, "method": {"name": "Boltzmann equation at a constant relaxation time, on r²SCAN's bands with spin–orbit coupling and without rVV10", "program": "The DFT code and BoltzTraP2 26.3.1", "known_error": "In our only tests with gaps over 1 eV in r²SCAN, on three oxides and TiCoSb, whose gaps reach 2.2 eV, it fell short of all 14 measured coefficients, typically by a third."}, "notes": ["BoltzTraP2 interpolated the bands from 595 k-points that symmetry leaves distinct, and misses further points near the edges by about 1 meV.", "Each mass is that of one parabolic band with as many holes and the same conductivity or Seebeck coefficient.", "The values without an axis are for grains of all orientations side by side. In so low a symmetry the axes are the conductivity's principal ones, which are found anew at each doping and temperature.", "While one sign of carrier conducts, the coefficient depends on how the relaxation time changes with energy, and not on its length. The second set of values has scattering in proportion to the density of states, which in doped crystals missed measurements by more, nearly always falling short, and sometimes had the wrong sign.", "The highest power factor is sought among the dopings of 10¹⁷ to 10²¹ per cm³ that give the coefficient the carriers' own sign, and leave the Fermi level within 0.5 eV of the gap.", "Doping only moves the Fermi level in the static crystal's bands, which is crude at 10²¹ per cm³. Phonon drag and polarons are left out, and whether the crystal can be so doped or so heated isn't calculated.", "The remaining notes are on the crystal's structure and ground state.", "The gap in r²SCAN+rVV10 is typically 20 to 30% too narrow, by our tests."], "values": {"net_doping_per_cm3": [1e+18, 1e+19, 1e+20, 1e+21], "seebeck_coefficient_microvolt_per_K": {"300 K": [606, 410, 232, 94], "600 K": [721, 523, 328, 145], "900 K": [765, 566, 369, 175]}, "seebeck_coefficient_with_scattering_by_density_of_states_microvolt_per_K": {"300 K": [475, 281, 113, 42], "600 K": [619, 422, 232, 85], "900 K": [693, 495, 300, 127]}, "seebeck_coefficient_by_axis_microvolt_per_K": {"best conducting": {"300 K": [600, 405, 227, 88], "600 K": [713, 515, 320, 138], "900 K": [755, 557, 359, 165]}, "second": {"300 K": [616, 421, 245, 99], "600 K": [733, 535, 339, 152], "900 K": [777, 578, 381, 187]}, "third": {"300 K": [632, 436, 256, 120], "600 K": [754, 556, 361, 178], "900 K": [800, 602, 404, 210]}}, "conductivity_over_relaxation_time_1e18_per_ohm_m_s": {"300 K": [0.026, 0.25, 2.3, 18], "600 K": [0.018, 0.18, 1.7, 14], "900 K": [0.014, 0.14, 1.3, 12]}, "conductivity_over_relaxation_time_by_axis_1e18_per_ohm_m_s": {"best conducting": {"300 K": [0.058, 0.57, 5.2, 38], "600 K": [0.038, 0.38, 3.7, 30], "900 K": [0.028, 0.28, 2.8, 24]}, "second": {"300 K": [0.013, 0.12, 1.2, 9.9], "600 K": [0.0096, 0.095, 0.94, 8.2], "900 K": [0.0078, 0.078, 0.77, 6.9]}, "third": {"300 K": [0.0062, 0.062, 0.59, 5.4], "600 K": [0.0054, 0.054, 0.54, 5.2], "900 K": [0.0049, 0.049, 0.49, 4.7]}}, "fermi_level_below_the_valence_band_top_eV": {"300 K": [-0.11, -0.05, 0.02, 0.12], "600 K": [-0.3, -0.18, -0.06, 0.09], "900 K": [-0.51, -0.33, -0.15, 0.05]}, "conductivity_mass_in_electron_masses": {"300 K": [1.1, 1.1, 1.2, 1.6], "600 K": [1.6, 1.6, 1.6, 1.9], "900 K": [2.1, 2.1, 2.1, 2.4]}, "seebeck_mass_in_electron_masses": {"300 K": [2.4, 2.4, 2.7, 3.3], "600 K": [2.9, 2.9, 2.9, 2.9], "900 K": [2.7, 2.7, 2.7, 2.6]}, "highest_power_factor_over_relaxation_time_1e10_W_per_m_K2_s": {"300 K": 17, "600 K": 32, "900 K": 36}, "doping_at_that_power_factor_per_cm3": {"300 K": 5e+20, "600 K": 7e+20, "900 K": 9e+20}, "seebeck_coefficient_at_that_power_factor_microvolt_per_K": {"300 K": 133, "600 K": 174, "900 K": 188}, "gap_of_these_bands_eV": 2.38}, "structure": {"cell": {"a": 5.798, "b": 5.914, "c": 6.777, "alpha": 114.26, "beta": 114.51, "gamma": 91.06}, "sites": [["Mg", "1a", 0, 0, 0], ["Ga", "1a", 0.5276, 0.4895, 0.0132], ["Al", "1a", 0.7862, 0.2624, 0.5235], ["Te", "1a", 0.4071, 0.8624, 0.2974], ["Se", "1a", 0.1528, 0.1306, 0.7461], ["Se", "1a", 0.6255, 0.5963, 0.7429], ["Se", "1a", 0.9007, 0.3941, 0.2786]], "relaxed_in": "r²SCAN+rVV10", "starting_structure": "a calculated one from the Open Quantum Materials Database"}, "ground_state": {"method": "r²SCAN+rVV10", "program": "dft", "energy_above_hull_meV_per_atom": 37, "magnetic_order": "none"}, "notes_on_the_results": {"notes": ["The bands have a gap of 2.38 eV, against a gap of 2.46 eV without spin–orbit coupling.", "Within 0.3 eV of their top, the valence bands have maxima at Γ (one valley), at the zone-boundary point k = (0.5, −0.5, 0) (one valley, 0.05 eV lower), at Γ (one valley, 0.17 eV lower) and at a point near k = (0.5, 0.44, −0.43) (2 valleys, in one spin–orbit branch, 0.19 eV lower). Here k is in the reciprocal axes of the conventional cell. Valleys with a barrier of under 15 meV between them count as one. Where the coupling parts the spins, a valley that is named for a point may lie beside it."]}, "run_times": {"this_property": ["r²SCAN single point (7 atoms, 4×4×4 k-mesh): 18 s on 4 vCPUs (AMD EPYC).", "r²SCAN single point (7 atoms, 252 k-points): 13 s on 16 vCPUs (AMD EPYC).", "r²SCAN single point with band energies (7 atoms, 4×4×4 k-mesh, bands at 197 k-points): 17 s on 16 vCPUs (AMD EPYC).", "r²SCAN single point with band energies (7 atoms, 4×4×4 k-mesh, bands at 29 k-points): 25 s on 4 vCPUs (AMD EPYC).", "r²SCAN+SOC single point with band energies, 3 runs (7 atoms, 4×4×4 k-mesh): from 22 s (bands at 128 k-points) to 59 s (bands at 306 k-points) on 16 vCPUs (AMD EPYC), summing to 2.0 min.", "BoltzTraP2, band interpolation and Boltzmann transport (7 atoms, 14 bands, 595 irreducible k-points): 18 s on 4 vCPUs (AMD EPYC).", "BoltzTraP2, band interpolation and search for valleys (7 atoms, 14 bands, 595 irreducible k-points): 10 s on 4 vCPUs (AMD EPYC).", "Together these used 45 vCPU-minutes."]}}